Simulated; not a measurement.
{"formula": "Rb3TlTh2Se6", "space_group": "C2/m", "property": "relaxed structure and formation energy", "method": {"name": "r²SCAN+rVV10", "program": "our DFT code"}, "notes": ["A learned potential took the relaxation's first steps, and DFT finished it. No distortion of lower symmetry was looked for, except any that an order of spins or orbitals brings, so the crystal may be unstable against one.", "The values with spin–orbit coupling rest on a further run, with no atom moved. All the others leave it out. In our tests on ThN and ThTe, the coupling raised the formation energy by 0.01 eV per atom in our DFT code, but by 0.06 and 0.03 in VASP.", "The hull is built from a list of measured and predicted phases of these elements, in the same method. Most of those were relaxed by a learned potential and then loosely by DFT, which in a few left the potential's cell as it was.", "In our tests the cohesive energies of Th to Cm missed by up to 1 eV per atom.", "Without spin–orbit coupling, which lowers free atoms of Tl, Pb, Bi and Po, the cohesive energy is too high.", "A label such as Rb1 counts that element's sites, in the structure's order.", "The formation energy is relative to bcc Rb, hcp Tl, fcc Th and trigonal Se.", "Our list of phases has no other structure of this formula, so none was compared.", "Thorium has no stable isotope, so this crystal is radioactive.", "The gap in r²SCAN+rVV10 is typically 20 to 30% too narrow, by our tests."], "structure": {"cell": {"a": 20.11, "b": 4.393, "c": 9.498, "beta": 105.13}, "sites": [["Rb", "2a", 0, 0, 0], ["Rb", "4i", 0.3481, 0, 0.6643], ["Tl", "2c", 0, 0, 0.5], ["Th", "4i", 0.3339, 0, 0.1697], ["Se", "4i", 0.1741, 0, 0.6325], ["Se", "4i", 0.1783, 0, 0.0524], ["Se", "4i", 0.4753, 0, 0.2418]], "relaxed_in": "r²SCAN+rVV10", "before_relaxation": {"source": "a calculated one from the Alexandria database", "space_group": "C2/m", "cell": {"a": 20.379, "b": 4.44, "c": 9.669, "beta": 105.57}, "sites": [["Rb", "2a", 0, 0, 0], ["Rb", "4i", 0.3471, 0, 0.6621], ["Tl", "2c", 0, 0, 0.5], ["Th", "4i", 0.3339, 0, 0.1682], ["Se", "4i", 0.1738, 0, 0.6373], ["Se", "4i", 0.1793, 0, 0.0496], ["Se", "4i", 0.4745, 0, 0.2407]]}}, "values": {"formation_energy_eV_per_atom": -1.663, "energy_above_hull_meV_per_atom": 24, "cohesive_energy_eV_per_atom": 4.48, "band_gap_eV": 1.56, "gap_is_direct": false, "least_direct_gap_eV": 1.82, "density_g_per_cm3": 5.73, "volume_Å3_per_atom": 33.75, "magnetic_order": "none", "formation_energy_with_spin_orbit_eV_per_atom": -1.651, "band_gap_with_spin_orbit_eV": 1.53, "least_direct_gap_with_spin_orbit_eV": 1.79, "dimensions_of_bonding": 3, "is_polar": false, "nearest_neighbours_Å": {"Th–Se": 2.75, "Tl–Se": 3.23, "Rb–Se": 3.31}, "neighbours": {"Rb1": "6 Se (4 at 3.31 and 2 at 3.49 Å) [RbSe₆ octahedron, angles 76 to 104°]", "Rb2": "6 Se (2 at 3.43, 2 at 3.51 and 2 at 3.62 Å) [RbSe₆ octahedron, angles 74 to 102°]", "Tl": "6 Se (4 at 3.23 and 2 at 3.40 Å) [TlSe₆ octahedron, angles 77 to 103°]", "Th": "6 Se at 2.75 to 3.04 Å [ThSe₆ octahedron, uneven bonds, angles 82 to 97°]", "Se1": "2 Th at 2.92 Å (97° apart), 1 Tl at 3.40 Å and 3 Rb (1 at 3.43 and 2 at 3.51 Å)", "Se2": "3 Th (2 at 3.01 and 1 at 3.04 Å) and 3 Rb (1 at 3.49 and 2 at 3.62 Å)", "Se3": "1 Th at 2.75 Å, 2 Tl at 3.23 Å and 3 Rb (2 at 3.31 and 1 at 3.43 Å)"}, "lowest_mixture_of_other_formulas": [{"formula": "Rb2ThSe3", "space_group": "C2/m", "share_of_atoms": 0.729, "formation_energy_eV_per_atom": -1.828, "structure_is_from": "Alexandria"}, {"formula": "Tl4ThSe4", "space_group": "C2/m", "share_of_atoms": 0.188, "formation_energy_eV_per_atom": -1.002, "structure_is_from": "Alexandria"}, {"formula": "Rb2Th7Se15", "space_group": "P2_1/c", "share_of_atoms": 0.083, "formation_energy_eV_per_atom": -1.998}], "energy_above_that_mixture_meV_per_atom": 24}, "notes_on_the_results": {"notes": ["Through its 6 Se, Tl shares edges with 2 Tl and 4 Th. Through its 6 Se, Th shares edges with 2 Tl and 4 Th. That count leaves out Rb.", "No moments survive from a start with parallel spins.", "The band gap is indirect, from the zone-boundary point k = (0, 0, 0.5) to the zone-boundary point k = (1, 0, 0). The least direct gap lies at a point near k = (0.67, 0, 0.22). Here k is in the reciprocal axes of the conventional cell."], "on_the_method": {"known_error": "On compounds with a large volume per atom in our tests, it missed measured formation enthalpies by 0.06 eV per atom and volumes by 1.7% on average. Its competing phases and elements may have used any of our builds. Put on one zero, their energies agreed within 0.13 meV per atom in nine of ten, but about one magnetic run in fifty ended in another state."}}, "run_times": {"relaxation_and_ground_state": ["The learned potential PET-MAD, first guess at the structure, which DFT may not use (12 atoms): 8 s on 4 vCPUs (AMD EPYC).", "Our DFT code, r²SCAN+rVV10 single point, 2 runs (12 atoms): 10 s (15 k-points) and 27 s (24 k-points, spin-polarised) on 4 vCPUs (Intel Xeon).", "Our DFT code, r²SCAN+rVV10 relaxation, 2 runs (12 atoms): 12 s (108 k-points, 2 steps) and 22 s (24 k-points, 8 steps) on 16 vCPUs (Intel Xeon).", "Our DFT code, r²SCAN+rVV10 single point with band energies, 2 runs (12 atoms, 24 k-points): 5 s (bands at 38 k-points) and 19 s (bands at 63 k-points) on 16 vCPUs.", "Our DFT code, r²SCAN+rVV10+SOC single point with band energies (12 atoms, 15 k-points, bands at 12 k-points): 20 s on 16 vCPUs (Intel Xeon).", "Together these used 24 vCPU-minutes."]}}